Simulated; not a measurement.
{"formula": "Sr2Ga3Si", "space_group": "Fmmm", "property": "barrier to an atom's migration", "of": {"atom": "Ga", "mechanism": "interstitial", "path": "the easiest"}, "method": {"name": "r²SCAN in a supercell, on paths from nudged elastic bands in the learned potential PET-MAD", "program": "The DFT code, with UPET 0.3.1 and ASE 3.30 for the paths", "known_error": ""}, "notes": ["The barrier is the least energy, above the lowest form of one isolated interstitial, at which the hops that were found join into an endless path. The energy to make the interstitial, its binding to other defects, and zero-point motion are left out.", "The supercell has 96 atoms and repeats every 12.8 Å, with the crystal's lattice held. The interstitial is neutral, since the crystal is a metal.", "The potential's own figures and the hops' lengths come from structures that the learned potential PET-MAD relaxed and DFT didn't. The potential was trained on r²SCAN.", "An element's sites are numbered in the order in which the structure lists them.", "The search follows a limited number of forms and hops, and can miss a lower path.", "Fixed settings of the search for hops, unless a run says otherwise: BFGS relaxes the defect's forms to 0.015 eV/Å or for 150 steps, whichever comes first. Each hop is first relaxed halfway along, in up to 5 of the roomiest ways past the atoms in between. Only hops that may bear on a barrier, and a few more, get a band, by one of those ways. Another way gets one only if its middle lies below that band's top, so a lower way can be missed. A band starts with 5 to 9 images between its ends, and has springs of 1 eV/Å² and the improved tangent. FIRE moves it to 0.3 eV/Å or for 25 steps, and then, with its top image climbing and looser limits for the others, to 0.04 eV/Å or for 80 steps. A band that passes a resting place is split there. A top image that hasn't settled is then moved on its own, by BFGS. A hop is given up if its ends relax to other places, if over 0.12 eV/Å is left on its top image, or if an atom jumps over 2.2 Å between images. In a larger cell BFGS relaxes each form and saddle to 0.01 eV/Å or for 110 steps, with a saddle kept from moving along its unstable mode, or along its band if none is found. It counts as lost there if its fastest atom's distance to one of its 4 nearest neighbours changes by over 0.3 Å. Any band still running 120 minutes into the search is stopped, and so is any relaxation at 180 minutes.", "Fixed settings of the denser bands in PET-MAD: up to 12 hops that still have no saddle, and may decide the easiest path or the barrier that was asked for, get such bands from two starts, and keep the lower. Those have 7 to 35 images between their ends, whatever number the run has set, and springs of 5 eV/Å². FIRE moves them whole for up to 250 steps, and only then do their top images climb, by BFGS. They are given up 220 minutes into the search, and in this potential the search's other two limits on time are 180 minutes longer than usual.", "Fixed settings of DFT's correction of a hop: it takes up to 10 quasi-Newton steps, which start from the potential's force constants and move no atom over 0.2 Å. They end once the next is predicted to change the energy by under 0.02 eV, or 0.06 after the last that is allowed, and that change is added. A saddle whose first forces reach 0.15 eV/Å (rms) is also tested by a step off it, if any step is left."], "caution": "Some of these results are doubtful; see the notes after them.", "values": {"barrier_eV": 0.59, "path_crosses_the_crystal": "along b", "hops_calculated_in_DFT": [{"between": "form B and form B", "atoms_move_by_Å": [2.19, 1.26, 1.26], "saddle_above_the_lowest_form_eV": 0.59}, {"between": "form B and form B", "atoms_move_in_step": false, "atoms_move_by_Å": [3.31, 1.26, 1.26], "saddle_above_the_lowest_form_eV": 0.8}], "energy_above_the_lowest_form_eV": {"form A": 0.0, "form B": 0.02}, "neighbours_of_the_atom_that_moves_farthest": {"at_the_limiting_saddle": "2 Ga at 2.54 Å and 3 Sr at 2.83 to 2.86 Å", "nearest_other_atom_there": "Ga at 3.30 Å"}, "by_the_learned_potential_alone": {"barrier_without_size_correction_eV": 0.52, "energies_along_the_limiting_hop_without_size_correction_eV": [0.03, 0.14, 0.38, 0.52, 0.39, 0.15, 0.03], "limiting_hop_bows_by_Å": 0.0}}, "structure": {"cell": {"a": 8.498, "b": 9.508, "c": 14.72}, "sites": [["Sr", "8f", 0.25, 0.25, 0.25], ["Sr", "8h", 0, 0.2465, 0], ["Ga", "8i", 0, 0, 0.3326], ["Ga", "16n", 0.249, 0, 0.0839], ["Si", "8i", 0, 0, 0.1671]], "relaxed_in": "r²SCAN", "starting_structure": "a calculated one from the Open Quantum Materials Database"}, "ground_state": {"method": "r²SCAN", "program": "dft", "energy_above_hull_meV_per_atom": 0, "magnetic_order": "none"}, "notes_on_the_results": {"notes": ["As the potential relaxes it in this supercell, without DFT, the interstitial can rest in several forms. Form A is at (0.50, 0.34, 0.17), with 1 Si at 2.48 Å, 4 Ga at 2.69 to 2.93 Å and 3 Sr at 2.92 Å. Form B, which is 0.03 eV higher, is a pair of Ga atoms 2.55 Å apart, in place of one on a site of Ga2. Form C, which is 0.35 eV higher, is a pair of Ga atoms 2.48 Å apart, in place of one on a site of Ga1.", "The barrier isn't corrected for the strain between the defect and its periodic copies, which is often worth 0.1 eV. The potential's correction, from a cell of 288 atoms (19.0 Å), wasn't applied, since not every form and saddle could be followed into that cell.", "On the potential's interstitial and saddle, r²SCAN found forces of 0.05 eV/Å (rms). Relaxing them in r²SCAN moved atoms by up to 0.09 Å. That took 1 step for the interstitial and 1 step for the saddle.", "Of 20 candidate hops, the potential has a finished band for 13. The search dropped 3 of the 20 beforehand, for lying over about 5 eV halfway or for sliding to another resting place. With no correction for the cell's size, it has the limiting hop's top at 0.52 eV. The lowest hops that this calculation left to the potential are one from form B to form B, in which 3 atoms move, but not in step, by 2.49, 1.26 and 1.26 Å, with its top at 0.60 eV; one from form A to form C, in which 2 atoms move together, by 2.01 and 1.24 Å, at 0.64 eV; one from form A to form B, in which 2 atoms move together, by 3.12 and 1.26 Å, at 0.73 eV. Those with no finished band include one from form B to form B, in which 4 atoms move, by 2.76, 2.75, 1.28 and 1.26 Å, whose roughly relaxed middle lies at 1.10 eV.", "By the potential alone, on structures that it relaxed and with its size corrections, joining hops into one network in the ab plane takes 0.21 eV more than its own easiest path.", "Joining hops into one network in all three directions takes 1.04 eV, by a calculation that rests partly on structures which only the potential relaxed.", "In the supercell the potential has 0.52 eV for the saddle that limits its own easiest path, and on the same structures, with no atom moved, a second potential, PET-OMat, has 0.62 eV."]}, "run_times": {"this_property": ["The learned potential PET-MAD, relaxations and nudged elastic bands for an interstitial's hops, then single points of the smaller cell in PET-OMat (97 atoms, at least 13 paths, minima and saddles relaxed again with 289 atoms): 4.0 h on 16 vCPUs (AMD EPYC).", "The learned potential PET-MAD, finite-difference Hessian to precondition DFT's steps, 4 runs (97 atoms): 79 s to 1.8 min each on 4 vCPUs (AMD EPYC), summing to 5.9 min.", "r²SCAN single point, 11 runs (97 atoms, 32 k-points): 4.0 to 11 min each on 16 vCPUs (Intel Xeon), summing to 73 min.", "Together these used 84 vCPU-hours."]}}